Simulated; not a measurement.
{"formula": "Zr2Pd2Cu", "space_group": "P4/mbm", "property": "Bader charges", "method": {"name": "r²SCAN, with Bader's analysis of the density", "program": "our DFT code", "known_error": "In our tests on over 100 crystals, our DFT code's and VASP's mean charges of an element differed by 0.01 e in the median, and by about 0.3 e at most, in perchlorates, where our DFT code's match a calculation with all the electrons."}, "notes": ["A Bader charge is not an oxidation state: in a salt it's usually smaller, and in an alloy it also counts how the atoms share the space.", "Our own script averages the atoms' charges, and gives any maximum of the density on a bond between two like atoms of a non-metal or metalloid to those atoms.", "Electrons between the atoms, as in an electride, count as an atom's unless the density has a maximum there."], "structure": {"cell": {"a": 7.262, "c": 3.427}, "sites": [["Zr", "4g", 0.1751, 0.6751, 0], ["Pd", "4h", 0.3691, 0.8691, 0.5], ["Cu", "2b", 0, 0, 0.5]], "relaxed_in": "r²SCAN", "starting_structure": "a calculated one from the Alexandria database"}, "values": {"mean_charges_e": {"Zr": 1.66, "Pd": -1.45, "Cu": -0.43}, "mean_basin_volumes_Å3": {"Zr": 14.3, "Pd": 21.7, "Cu": 18.5}}, "ground_state": {"method": "r²SCAN", "program": "our DFT code", "energy_above_hull_meV_per_atom": 143, "magnetic_order": "none"}, "run_times": {"this_property": ["Our DFT code, r²SCAN single point with Bader charges (10 atoms, 504 k-points): 44 s on 4 vCPUs (Intel Xeon)."]}}